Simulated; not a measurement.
{"defect": "a vacancy of O", "passivant": "H", "place": "0.3 Å into the Si from interface 1, Si(001) under SiO₂", "stack": "SiO₂ on Si(001) (model 3)", "series": ["the passivants of one O vacancy (at O208, a vacancy of O) in a stack of SiO₂ on Si(001) (model 3), by the passivant", "H, at the vacancy that O208 leaves in a stack of SiO₂ on Si(001) (model 3), and in stacks of the same bonding, by the channel's share of Ge"], "model": "The clean cell has 208 atoms and is 10.9 × 10.9 Å in the plane. It repeats 18 Å of Si and 12 Å of amorphous SiO₂, with no vacuum. In the plane the Si has r²SCAN's lattice constant (a = 5.444 Å). The film is one small, fully bonded network of about 2.2 g/cm³, which stands in for the glass. The channel's atoms with one, two and three bonds to O number 2, 5 and 2 at interface 1, and 2, 5 and 0 at interface 2. The cell is one of 48 networks that were annealed by switching bonds under a model of springs, with six H atoms on chosen sorts of site. The learned potential PET-MAD relaxed the lowest, and r²SCAN chose among eight for a low energy, a clean gap, a small field in the channel and a usual density. The cell was aged until 47 anneals and pushes with PET-MAD proposed nothing that r²SCAN put 0.01 eV lower. r²SCAN then relaxed its atoms and its period. A real interface has many local structures, and this is only one. The disorder of so small a cell leaves a built-in field of about 0.5 V/nm in the film, in HSE06, which shifts its levels with depth.", "method": "Plane-wave PAW DFT in our DFT code, with waves that fade out about a cutoff of 510 eV and end at 561, the one k-point (¼, ¼, ¼) and 0.01 eV of Gaussian smearing. The meta-GGA r²SCAN and the screened hybrid HSE06 each relaxed all the atoms, at a fixed lattice. The learned potential PET-MAD, which knows no charge, relaxed 46 starts of the bare defect and 48 with the passivant, and proposed their forms. Rough neutral single points, and then the relaxed states' orbitals, suggested which charges could be stable with the Fermi level between about -1.6 and 2.7 eV on HSE06's scale below. No charge past ±4 was tried, nor past ±2 in a cell that differs from the clean one only by an O atom or an added H. r²SCAN relaxed the likeliest forms, and any that were built by rule, with the charge +2, +1 or 0 when bare and +1, 0 or −1 with the passivant. In each charge that the bare defect or the passivated one held, it also relaxed any new form among the lowest two that another learned potential found from those forms and 32 or more distortions. For the bare and the passivated defect that search had two rounds, whose starts and forms are counted together, repeats included. The second had more and other distortions, and handed up to twice as many forms to r²SCAN. HSE06 relaxed the lowest of them, and further starts. Each charge's lowest state was then solved again with a free spin and a search for lower electronic states. A charge counts only if it stays at the defect, and its periodic images are removed by this study's own solution of Komsa and Pasquarello's model for layered dielectrics. The single points are only of the charges that HSE06 holds. So small a cell can't show a shallow level. A layer's band edges are calculated apart, in the same functional on a k-mesh, and lined up by the potential at its inner atoms. They are the bulk material's, and lack a thin layer's confinement, though a monolayer's are those of the lone sheet. A crystal's have r²SCAN's shift from spin–orbit coupling, which nothing else has, and a glass's lie in the tails of its bands. No energy has vibrations or temperature.", "known_errors": "Against 10 measured activation energies of H₂'s reaction with dangling bonds and of the H's loss, with zero-point terms, HSE06 was 0.35 eV off on average (16% of their size). That missed our marks, but beat predicting no change between like cases. The others' mean misses were: HISS 0.36 eV (17%), r²SCAN 0.39 eV (18%). At the Si and Ge of a channel, its barriers counted from H₂ in the gas were on average 0.33 eV too low (21%), and its energies to free an H atom 0.48 eV too high (18%). Some of the measured barriers count from H₂ dissolved in the oxide, which could move that first error by 0.1 eV (6%) either way. Those are all in Si, SiGe, SiC or SiO₂, and no other material's, passivant's or step's energy was checked. r²SCAN's anharmonic X–H stretches were on average 2.6% from 12 measured ones, some of them on free surfaces. That failed our check, as it did no better between like cases than predicting no change. Against 10 measured levels of dangling bonds at Si and SiC under SiO₂, HSE06 was 0.58 eV off on average (28% of the gap). That failed our check, as it did no better between like cases than predicting no change. On Si its +1/0 levels were on average 0.31 eV too low (28%), and its 0/−1 levels 0.13 eV too high (12%). On SiC those of a C adatom over a second-layer C, which may not be the measured centre, were 2.01 eV too high (62%). Against 46 measured levels of main-group defects in bulk crystals, placed in the middle of such stacks' channels, HSE06 gave a value for 43, and was 0.13 eV off on average (7% of the gap). That missed our marks, but beat predicting no change between like cases. Against 24 measured levels of transition metals placed likewise, HSE06 was 0.18 eV off on average (13% of the gap). That passed our check. Against 9 measured levels in insulators, which are less surely assigned, HSE06 gave a value for 7, and was 0.54 eV off on average (8% of the insulator's calculated gap), mostly too low. That missed our marks, but beat predicting no change between like cases. Against 36 measured valence offsets at insulators, HSE06 was 0.73 eV off on average (36% of their size), mostly too low. That missed our marks, but beat predicting no change between like cases. HSE06's isotropic hyperfine couplings were a median of 22% from 9 measured ones. That missed our marks, but beat predicting no change between like cases. This stack's HSE06 barrier for holes from Si into amorphous SiO₂, as a mean over its interfaces, is 0.69 eV (15%) under the median of 4 laboratories' measurements. This stack's HSE06 barrier for electrons from the valence edge of Si into amorphous SiO₂, as a mean over its interfaces, is 0.55 eV (13%) under the median of 2 laboratories' measurements. A 4×4 k-mesh moved r²SCAN's formation energies of seven defects by up to 0.03 eV (about 1%) in a stack on Si that is 12 Å wide, and a Si vacancy's by 0.18 eV (about 5%) in one of 11 Å. The search for forms had one round unless the method says two, and it can miss a lower one, above all in a glass. After one round, a harder search put some charge over 0.1 eV lower in r²SCAN in 18 of 70 random defects, by 0.55 eV on average (19% of those formation energies) and up to 1.3. After two, a third round did so in 8 of 50 others, by 0.47 eV on average (23% of those formation energies) and up to 1.0. A state with fewer than two unpaired electrons had our DFT code's light search for lower electronic states, and its standard one lowered none of 180 such states. In 139 defects, VASP's r²SCAN levels on the same structures differed by 0.02 eV on average (0.8% of the first layer's HSE06 gap). In 73 cases drawn at random, a wider search from another seed found a passivated form over 0.1 eV lower in r²SCAN for 21, by up to 3.44 eV (74% of its binding energy). In 69 cases, VASP's r²SCAN binding energy on the same structures differed by 0.03 eV on average (0.5%).", "notes": ["The lone interstitial: In HSE06's charge +1 it brings the new bonds Si55–H209 and Si64–H209. In HSE06's charge −1 it brings the new bond Si64–H209.", "Bare: Other charges were tried only in r²SCAN, which gave none that HSE06 took up. This cell can't show a shallow level."], "conventions": "Edges, levels and orbitals count from each functional's own valence edge of Si, where that layer comes nearest to the bare defect, though a lone interstitial inside that layer counts from the edge at its own place. A built-in field makes that edge vary with depth, which moves any energy that changes the charge. A binding energy is what it takes to remove the passivant, and a reaction energy is negative where passivation gives energy off. An energy at an edge or at mid-gap has the Fermi level there in Si, and each defect in its lowest held charge. Atoms keep their numbers in the clean stack, added ones follow those, and z runs across the layers. Each near atom is at its periodic image nearest the defect, so a bond may cross the cell's edge. An IAO charge is an atom's charge in our DFT code's intrinsic atomic orbitals.", "band_edges_eV": {"HSE06": {"Si": {"valence": 0.0, "conduction": 1.13}, "amorphous SiO₂": {"valence": -3.43, "conduction": 4.05}}, "HISS": {"Si": {"valence": 0.0, "conduction": 1.41}, "amorphous SiO₂": {"valence": -3.92, "conduction": 4.62}}, "TASK": {"Si": {"valence": 0.0, "conduction": 1.0}, "amorphous SiO₂": {"valence": -3.24, "conduction": 5.26}}, "r²SCAN": {"Si": {"valence": 0.0, "conduction": 0.76}, "amorphous SiO₂": {"valence": -2.85, "conduction": 3.52}}, "G₀W₀ from HSE06, in the bulk crystal, on HSE06's scale, with no like correction to the defect's levels": {"known_error": "G₀W₀'s edges aren't shown to be better than the hybrids'. It has no vertex terms or vibrations, its gap of Si is 1.41 eV, or 26% over the 1.12 measured at room temperature, and a start from r²SCAN made seven crystals' gaps 6 to 15% narrower.", "Si": {"valence": -0.55, "conduction": 0.86}}}, "binding_energy_eV": {"against a free H atom": {"with both in charge 0": {"HSE06": 1.69, "HISS": 1.82, "r²SCAN": 1.82}, "at the valence edge": {"HSE06": 2.51, "HISS": 2.76, "r²SCAN": 2.39}, "at mid-gap": {"HSE06": 1.95, "HISS": 2.06, "r²SCAN": 2.01}, "at the conduction edge": {"HSE06": 2.09, "HISS": 2.1, "r²SCAN": 2.08}}, "against interstitial H, as found at one place 8.3 Å into the Si": {"at the valence edge, where HSE06 gives that the charge +1": {"HSE06": 1.13, "r²SCAN": 1.12}, "at mid-gap, where HSE06 gives that the charge +1": {"HSE06": 1.13, "r²SCAN": 1.12}, "at the conduction edge, where HSE06 gives that the charge −1": {"HSE06": 1.1, "r²SCAN": 1.14}}}, "reaction_energy_at_mid-gap_eV": {"exchanging atoms with H₂ molecules": {"HSE06": 0.32, "HISS": 0.2, "r²SCAN": 0.33}}, "effect on the gap of Si": {"bare, it is neutral across the gap; with the passivant, it has a deep level in the gap": ["HSE06", "HISS", "TASK", "r²SCAN"]}, "lowest_held_charges_as_the_Fermi_level_rises_through_that_gap": {"bare": {"HSE06": ["0"], "HISS": ["0"], "TASK": ["0"], "r²SCAN": ["0"]}, "passivated": {"HSE06": ["+1", "−1"], "HISS": ["+1", "0", "−1"], "TASK": ["+1", "−1"], "r²SCAN": ["+1", "−1"]}}, "charge_transition_levels_eV": {"bare": "No deep level was found.", "passivated": {"+1/0, which are never the lowest together in HSE06": {"HSE06": 0.82, "HISS": 0.94, "TASK": 0.62, "r²SCAN": 0.56}, "+1/−1": {"HSE06": 0.77, "HISS": 1.03, "TASK": 0.56, "r²SCAN": 0.53}, "0/−1, which are never the lowest together in HSE06": {"HSE06": 0.72, "HISS": 1.12, "TASK": 0.51, "r²SCAN": 0.51}}}, "agreement_of_the_functionals": {"spread_of_the_binding_energy_at_mid-gap": "0.11 eV, or 6% of HSE06's binding energy", "all_give_the_reaction_with_the_elements_one_sign": true}, "bare_at_mid-gap_in_HSE06": [{"charge": "0", "net_spin_moment_mu_B": 0, "atoms": [{"atom": "Si99", "bonds_angstrom": {"O190": 1.658, "Si92": 2.367, "Si91": 2.371, "Si98": 2.606}, "bond_angles_degrees": [98.3, 104.6, 105.4, 108.0, 110.7, 127.7], "iao_charge": 0.57, "iao_charge_in_the_clean_stack": 1.09}, {"atom": "Si98", "bonds_angstrom": {"O203": 1.659, "Si95": 2.289, "Si90": 2.323, "Si99": 2.606}, "bond_angles_degrees": [96.8, 102.0, 106.9, 109.7, 112.5, 128.9], "iao_charge": 0.56, "iao_charge_in_the_clean_stack": 1.06}], "distances_across_the_defect_angstrom": {"Si99–Si98": 2.61}, "new_bonds_angstrom": {"Si98–Si99": 2.61}, "largest_move_of_a_host_atom_angstrom": {"within 5 Å": 0.27, "beyond": 0.21}, "included_correction_for_periodic_images_eV": 0.0}], "passivated_in_HSE06": [{"charge": "+1", "net_spin_moment_mu_B": 0, "atoms": [{"atom": "H209", "bonds_angstrom": {"Si99": 1.676, "Si98": 1.798}, "bond_angles_degrees": [153.5], "iao_charge": -0.16}, {"atom": "Si99", "bonds_angstrom": {"O190": 1.619, "H209": 1.676, "Si91": 2.334, "Si92": 2.338}, "bond_angles_degrees": [99.2, 106.4, 107.1, 113.2, 113.2, 116.1], "iao_charge": 0.79, "iao_charge_in_the_clean_stack": 1.09}, {"atom": "Si98", "bonds_angstrom": {"O203": 1.61, "H209": 1.798, "Si95": 2.248, "Si90": 2.303}, "bond_angles_degrees": [93.0, 105.5, 107.6, 109.5, 112.9, 125.4], "iao_charge": 0.8, "iao_charge_in_the_clean_stack": 1.06}], "distances_across_the_defect_angstrom": {"Si99–Si98": 3.38}, "new_bonds_angstrom": {"Si98–H209": 1.8, "Si99–H209": 1.68}, "largest_move_of_a_host_atom_angstrom": {"within 5 Å": 0.23, "beyond": 0.07}, "localised_orbitals": [{"eV": 1.01, "spin": "both", "filling": 0.0, "share_on_the_near_atoms": 0.65, "largest_shares": {"Si98": 0.17, "H209": 0.12, "Si99": 0.12, "Si95": 0.04}}], "included_correction_for_periodic_images_eV": 0.06, "near_atoms_angstrom": {"H209": [-0.36, 0.18, -0.58], "Si98": [1.02, -0.88, -1.01], "O203": [1.68, -1.41, 0.36], "Si99": [-1.63, 1.21, -0.94], "O190": [-2.24, 1.74, 0.47], "O108": [-1.03, -2.72, -0.48], "O200": [1.42, 2.11, 1.81], "Si90": [-0.35, -2.45, -2.0], "Si95": [2.48, 0.43, -2.1], "Si92": [-0.48, 2.8, -2.21], "Si123": [2.97, -1.99, 1.16], "Si105": [2.04, 3.14, 0.69], "Si91": [-3.16, -0.04, -2.18], "Si84": [0.95, 1.5, -3.54], "Si103": [3.6, 1.75, -0.44], "O166": [-1.73, -0.45, 3.73], "O157": [-0.1, -2.48, 3.32], "Si81": [-1.78, -1.34, -3.54], "O188": [2.45, -2.25, 2.64]}}, {"charge": "0", "net_spin_moment_mu_B": 1, "atoms": [{"atom": "H209", "bonds_angstrom": {"Si98": 1.489}, "iao_charge": -0.11}, {"atom": "Si99", "bonds_angstrom": {"O190": 1.638, "Si91": 2.311, "Si92": 2.331}, "bond_angles_degrees": [113.1, 114.5, 114.8], "iao_charge": 0.54, "iao_charge_in_the_clean_stack": 1.09}, {"atom": "Si98", "bonds_angstrom": {"H209": 1.489, "O203": 1.643, "Si95": 2.261, "Si90": 2.306}, "bond_angles_degrees": [100.6, 105.2, 107.5, 109.7, 116.2, 116.2], "iao_charge": 0.65, "iao_charge_in_the_clean_stack": 1.06}], "distances_across_the_defect_angstrom": {"Si99–Si98": 3.45}, "new_bonds_angstrom": {"Si98–H209": 1.49}, "largest_move_of_a_host_atom_angstrom": {"within 5 Å": 0.86, "beyond": 0.16}, "hirshfeld_spins": {"Si99": 0.48}, "hyperfine_couplings_MHz": [{"atom": "Si99", "isotope": "Si-29", "isotropic": -361.3, "principal_values": [-484.7, -301.1, -298.1]}, {"atom": "Si98", "isotope": "Si-29", "isotropic": -81.4, "principal_values": [-85.3, -80.4, -78.6]}, {"atom": "Si83", "isotope": "Si-29", "isotropic": -39.2, "principal_values": [-50.3, -34.2, -33.1]}, {"atom": "H209", "isotope": "H-1", "isotropic": 33.3, "principal_values": [26.4, 28.9, 44.4]}], "localised_orbitals": [{"eV": -0.04, "spin": "up", "filling": 1.0, "share_on_the_near_atoms": 0.66, "largest_shares": {"Si99": 0.34, "H209": 0.07, "Si92": 0.07, "Si91": 0.06}}, {"eV": 1.4, "spin": "down", "filling": 0.0, "share_on_the_near_atoms": 0.44, "largest_shares": {"Si99": 0.19, "Si92": 0.04, "Si91": 0.04, "H209": 0.04}}], "included_correction_for_periodic_images_eV": 0.0}, {"charge": "−1", "net_spin_moment_mu_B": 0, "atoms": [{"atom": "H209", "bonds_angstrom": {"Si98": 1.488}, "iao_charge": -0.07}, {"atom": "Si99", "bonds_angstrom": {"O190": 1.653, "Si92": 2.329, "Si91": 2.344, "Si98": 2.359}, "bond_angles_degrees": [98.6, 106.2, 110.4, 111.8, 113.5, 115.3], "iao_charge": 0.56, "iao_charge_in_the_clean_stack": 1.09}, {"atom": "Si98", "bonds_angstrom": {"H209": 1.488, "Si95": 2.304, "Si90": 2.34, "Si99": 2.359}, "bond_angles_degrees": [100.8, 102.8, 105.6, 107.6, 109.1, 128.0], "iao_charge": 0.04, "iao_charge_in_the_clean_stack": 1.06}, {"atom": "Si84", "bonds_angstrom": {"Si79": 2.328, "Si92": 2.358, "Si76": 2.394}, "bond_angles_degrees": [100.1, 102.7, 104.6], "iao_charge": -0.22, "iao_charge_in_the_clean_stack": 0.0}, {"atom": "Si95", "bonds_angstrom": {"O203": 1.733, "Si98": 2.304, "Si103": 2.377, "Si85": 2.425}, "bond_angles_degrees": [86.6, 90.0, 97.7, 114.0, 117.3, 128.6], "iao_charge": 0.47, "iao_charge_in_the_clean_stack": -0.11}, {"atom": "O203", "bonds_angstrom": {"Si123": 1.592, "Si95": 1.733}, "bond_angles_degrees": [151.9], "iao_charge": -0.96, "iao_charge_in_the_clean_stack": -0.91}], "distances_across_the_defect_angstrom": {"Si99–Si98": 2.36}, "new_bonds_angstrom": {"Si95–O203": 1.73, "Si98–Si99": 2.36, "Si98–H209": 1.49}, "broken_bonds_angstrom": {"Si84–Si95": 2.75, "Si98–O203": 2.8}, "largest_move_of_a_host_atom_angstrom": {"within 5 Å": 1.44, "beyond": 0.24}, "included_correction_for_periodic_images_eV": -0.01}], "hydrogen's_vibrations_in_r²SCAN": {"charge": "+1", "harmonic_modes_of_its_H_with_all_other_atoms_held_per_cm": [677, 860, 1243], "their_zero_point_energy_eV": {"H": 0.172, "D": 0.122}}, "higher_forms_with_the_passivant": {"charge +1": {"r²SCAN": [{"eV_higher": 0.55, "net_spin_moment_mu_B": 0, "new_bonds_angstrom": {"Si90–H209": 1.59, "Si98–Si99": 2.6, "Si98–H209": 1.64}, "broken_bonds_angstrom": {"Si90–Si98": 2.94}}, {"eV_higher": 0.85, "net_spin_moment_mu_B": 0, "new_bonds_angstrom": {"Si98–Si99": 2.62, "O108–H209": 0.97}}, {"eV_higher": 0.9, "net_spin_moment_mu_B": 0, "new_bonds_angstrom": {"Si92–H209": 1.59, "Si98–Si99": 2.6, "Si99–H209": 1.63}, "broken_bonds_angstrom": {"Si92–Si99": 3.14}}, {"eV_higher": 0.96, "net_spin_moment_mu_B": 0, "new_bonds_angstrom": {"Si98–Si99": 2.58, "O203–H209": 0.98}}, {"eV_higher": 1.07, "net_spin_moment_mu_B": 0, "new_bonds_angstrom": {"Si98–Si99": 2.59, "O190–H209": 0.98}}, {"eV_higher": 1.28, "net_spin_moment_mu_B": 0, "new_bonds_angstrom": {"O200–H209": 0.97}}]}, "charge 0": {"HSE06": [{"eV_higher": 0.11, "net_spin_moment_mu_B": 1, "new_bonds_angstrom": {"Si99–H209": 1.54}}, {"eV_higher": 0.17, "net_spin_moment_mu_B": 1, "new_bonds_angstrom": {"Si95–O203": 1.67, "Si98–Si99": 2.37, "Si98–H209": 1.49}, "broken_bonds_angstrom": {"Si84–Si95": 3.3, "Si98–O203": 2.84}}], "r²SCAN": [{"eV_higher": 0.07, "net_spin_moment_mu_B": 1, "new_bonds_angstrom": {"Si99–H209": 1.49}}, {"eV_higher": 0.15, "net_spin_moment_mu_B": 1, "new_bonds_angstrom": {"Si98–H209": 1.49}}]}, "charge −1": {"r²SCAN": [{"eV_higher": 0.21, "net_spin_moment_mu_B": 0, "new_bonds_angstrom": {"Si98–H209": 1.49}}, {"eV_higher": 0.4, "net_spin_moment_mu_B": 0, "new_bonds_angstrom": {"Si99–H209": 1.49}}, {"eV_higher": 0.44, "net_spin_moment_mu_B": 0, "new_bonds_angstrom": {"Si98–Si99": 2.64, "Si99–H209": 1.52}}]}}, "run_times": ["r²SCAN relaxation in our DFT code, 43 runs (207 to 209 atoms): 37 to 818 s each on 16 vCPUs (AMD EPYC, Intel Xeon).", "search of the defect's forms with the learned potential PET-MAD, 6 runs (207 to 209 atoms): 151 to 264 s each on 16 vCPUs (Intel Xeon).", "r²SCAN single point with a search for lower states in our DFT code, 5 runs (207 to 209 atoms): 67 to 288 s each on 16 vCPUs (AMD EPYC, Intel Xeon).", "r²SCAN rough single points on the proposed forms in our DFT code, 10 runs (207 to 209 atoms): 32 to 289 s each on 16 vCPUs (AMD EPYC, Intel Xeon).", "relaxations with a learned potential, and not DFT, 15 runs (207 to 209 atoms): 3 to 12 s each on one shared H100.", "HSE06 relaxation in our DFT code, 2 runs (207 to 208 atoms): 10 to 17 s each on one H200.", "HSE06 single point with a search for lower states in our DFT code, 2 runs (207 to 208 atoms): 24 to 27 s each on one H200.", "HISS single point with a search for lower states in our DFT code, 2 runs (207 to 208 atoms): 39 to 50 s each on one H200.", "TASK single point with a search for lower states in our DFT code, 2 runs (207 to 208 atoms): 72 to 76 s each on 16 vCPUs (AMD EPYC).", "r²SCAN relaxation in our DFT code, 30 runs (208 atoms): 10 to 18 s each on one H100.", "r²SCAN single point with a search for lower states in our DFT code, 3 runs (208 atoms): 10 to 11 s each on one H100.", "HSE06 relaxation in our DFT code, 5 runs (208 atoms): 14 to 27 s each on one H100.", "HSE06 single point with a search for lower states in our DFT code, 3 runs (208 atoms): 27 to 31 s each on one H100.", "HISS single point with a search for lower states in our DFT code, 3 runs (208 atoms): 40 to 41 s each on one H100.", "TASK single point with a search for lower states in our DFT code, 3 runs (208 atoms): 10 to 13 s each on one H100.", "r²SCAN displacements of hydrogen in our DFT code (208 atoms): 165 s on 16 vCPUs (AMD EPYC 9755).", "HSE06 relaxation in our DFT code, 4 runs (209 atoms): 317 to 896 s each on 16 vCPUs (Intel Xeon, Intel Xeon 6975P-C, Intel Xeon Platinum 8488C).", "HSE06 single point with a search for lower states in our DFT code, 3 runs (209 atoms): 700 to 925 s each on 16 vCPUs (AMD EPYC)."]}